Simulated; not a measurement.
{"formula": "KBiO3", "space_group": "Pn-3", "property": "spin–orbit splittings at the band edges", "method": {"name": "r²SCAN with spin–orbit coupling", "program": "dft", "known_error": "In our tests on 11 semiconductors with no atom heavier than tellurium, r²SCAN's split-off energies were typically 5% under the measured ones (in Carrier and Wei, arXiv:cond-mat/0403409), while its gaps are usually too narrow, and its spin splittings have had only one test against measurement (Sakano et al., arXiv:1205.3005)."}, "notes": ["The bands, and so the gap, were made self-consistent with spin–orbit coupling, with no atom moved.", "The crystal has an inversion, which with time reversal keeps every level twofold, so no band's spins are split.", "The remaining notes are on the crystal's structure and ground state.", "A real form can lie above another if it is made at high pressure or temperature. DFT can also misrank two forms, as r²SCAN puts rutile above anatase, and hcp Co above bcc.", "The gap in r²SCAN is typically 20 to 30% too narrow, by our tests."], "caution": "The crystal's structure or ground state is in some doubt; see the notes after the results.", "values": {"r²SCAN_gap_without_the_coupling_eV": 1.17, "r²SCAN_gap_with_the_coupling_eV": 1.21, "valence_top_at": "Γ", "conduction_bottom_at": "Γ", "valence_spin_splitting_meV": 0, "valence_spin_splitting_coefficient_α_eV_Å": 0, "conduction_spin_splitting_meV": 0, "conduction_spin_splitting_coefficient_α_eV_Å": 0}, "measured": ["Measured on KBiO3 (phase not stated): band gap 2.04 eV."], "structure": {"origin_choice": 2, "cell": {"a": 10.038}, "sites": [["K", "4b", 0, 0, 0], ["K", "8e", 0.4058, 0.4058, 0.4058], ["Bi", "12g", 0.09, 0.75, 0.25], ["O", "12f", 0.6103, 0.25, 0.25], ["O", "24h", 0.0375, 0.086, 0.747]], "relaxed_in": "r²SCAN", "starting_structure": "a calculated one from the Materials Project"}, "ground_state": {"method": "r²SCAN", "program": "dft", "energy_above_hull_meV_per_atom": 6, "magnetic_order": "none"}, "notes_on_the_results": {"notes": ["Without the coupling, neither edge is a threefold level that lies clear of the other bands, so no split-off energy is given.", "The remaining notes are on the crystal's structure and ground state.", "The crystal lies 6 meV per atom above another structure of this formula, one built by analogy with a form of KSbO₃, in space group R-3."]}, "run_times": {"this_property": ["r²SCAN+SOC single point with band energies (60 atoms, 3×3×3 k-mesh, with a search for the band edges over many further k-points): 91 s on 16 vCPUs (Intel Xeon)."]}}